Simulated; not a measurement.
{"formula": "C14H10Co2O10", "space_group": "P-1", "property": "relaxed structure and formation energy", "method": {"name": "r²SCAN+rVV10", "program": "dft", "known_error": "On molecular and organic crystals with hydrogen in our tests, none with a Hubbard U, it put 14 formation energies 0.1 eV per atom below their measured enthalpies, and made volumes 5% too small, on average. Its competing phases and elements may have used any of our builds. Put on one zero, their energies agreed within 0.13 meV per atom in nine of ten, but about one magnetic run in fifty ended in another state."}, "notes": ["The hull is built from a list of measured and predicted phases of these elements, in the same method. Most of those were relaxed by a learned potential and then loosely by DFT, which in a few left the potential's cell as it was.", "In our tests the cohesive energies of 22 transition metals missed by 0.4 eV per atom on average, and a compound carries its elements' errors in proportion.", "The formation energy leaves out zero-point energy, which matters with so much hydrogen.", "The cohesive energy is relative to free atoms, and not to free molecules.", "An organic compound can lie far above the hull and still keep, since its bonds change only over high barriers.", "The groups are judged by their atoms' distances, and leave out bonds to metals.", "A label such as Co1 counts that element's sites, in the structure's order.", "Our list of phases has no other structure of this formula, so none was compared.", "In a crystal of molecules, the gap in r²SCAN+rVV10 was typically 35 to 45% narrower than by G₀W₀ in our tests."], "values": {"formation_energy_eV_per_atom": -0.479, "energy_above_hull_meV_per_atom": 298, "cohesive_energy_eV_per_atom": 5.19, "band_gap_eV": 2.7, "gap_is_direct": true, "least_direct_gap_eV": 2.7, "density_g_per_cm3": 1.81, "volume_Å3_per_atom": 11.6, "magnetic_order": "none", "covalent_groups_of_non_metals_per_formula_unit": {"C8H10O4": 1, "CO": 6}, "dimensions_of_bonding": 0, "is_polar": false, "nearest_neighbours_Å": {"H–C": 1.09, "C–O": 1.14, "C–C": 1.35, "Co–C": 1.74}, "neighbours": {"Co1 and Co2": "5 C at 1.74 to 1.95 Å and 1 Co at 2.45 Å", "H1, H2, H3, H4, H5, H6, H7, H8, H9 and H10": "1 C at 1.09 Å", "C1, C2, C5, C8, C12 and C14": "1 O at 1.14 to 1.15 Å and 1 Co at 1.74 to 1.79 Å (O–C–Co 177 to 180°)", "C3 and C13": "2 O at 1.21 to 1.34 Å (123 to 124° apart) and 1 C at 1.49 Å", "C4 and C10": "2 H at 1.09 Å (109° apart), 1 O at 1.44 Å and 1 C at 1.46 to 1.47 Å (O–C–C 107 to 108°)", "C6 and C11": "3 H at 1.09 Å and 1 C at 1.49 Å", "C7 and C9": "2 C at 1.35 to 1.47 Å (143 to 144° apart) and 2 Co at 1.93 to 1.95 Å", "O1 and O8": "2 C at 1.34 to 1.44 Å (116° apart)", "O2, O3, O4, O5, O6, O7, O9 and O10": "1 C at 1.14 to 1.21 Å"}, "lowest_mixture_of_other_formulas": [{"formula": "H2O", "space_group": "R-3", "share_of_atoms": 0.417, "formation_energy_eV_per_atom": -1.067, "structure_is_from": "the Materials Project"}, {"formula": "C", "share_of_atoms": 0.35}, {"formula": "CoCO3", "space_group": "R-3c", "share_of_atoms": 0.194, "formation_energy_eV_per_atom": -1.426, "structure_is_from": "the Materials Project"}, {"formula": "Co3O4", "space_group": "Fd-3m", "share_of_atoms": 0.039, "formation_energy_eV_per_atom": -1.409, "structure_is_from": "the Materials Project"}], "energy_above_that_mixture_meV_per_atom": 298}, "structure": {"cell": {"a": 8.743, "b": 9.243, "c": 12.221, "alpha": 72.18, "beta": 88.31, "gamma": 63.55}, "sites": [["Co", "2i", 0.0773, 0.0177, 0.264], ["Co", "2i", 0.3263, 0.0287, 0.3416], ["H", "2i", 0.0043, 0.394, 0.064], ["H", "2i", 0.1217, 0.3965, 0.6381], ["H", "2i", 0.1833, 0.4082, 0.1154], ["H", "2i", 0.3067, 0.3113, 0.7363], ["H", "2i", 0.2001, 0.1853, 0.7395], ["H", "2i", 0.2972, 1.0029, 0.0214], ["H", "2i", 0.3243, 0.5959, 0.8799], ["H", "2i", 0.4414, 0.5468, 0.7626], ["H", "2i", 0.4891, 0.964, 0.097], ["H", "2i", 0.4518, 0.4723, 0.1096], ["C", "2i", 0.0634, 0.9248, 0.858], ["C", "2i", 0.0705, 0.8805, 0.6478], ["C", "2i", 0.0742, 0.3836, 0.8125], ["C", "2i", 0.0872, 0.3632, 0.1414], ["C", "2i", 0.1432, 0.7926, 0.3197], ["C", "2i", 0.1816, 0.3142, 0.726], ["C", "2i", 0.169, 0.1783, 0.2013], ["C", "2i", 0.2267, 0.1426, 0.4391], ["C", "2i", 0.2719, 0.026, 0.1887], ["C", "2i", 0.3732, 0.9466, 0.1065], ["C", "2i", 0.4444, 0.5119, 0.8563], ["C", "2i", 0.4431, 0.8085, 0.4275], ["C", "2i", 0.4783, 0.3301, 0.9096], ["C", "2i", 0.493, 0.0829, 0.3064], ["O", "2i", -0.0158, 0.4462, 0.2191], ["O", "2i", 0.0431, 0.301, 0.9], ["O", "2i", 0.1563, 0.8817, 0.9386], ["O", "2i", 0.1621, 0.8095, 0.5922], ["O", "2i", 0.16, 0.2186, 0.4996], ["O", "2i", 0.1856, 0.6491, 0.352], ["O", "2i", 0.3994, 0.8801, 0.721], ["O", "2i", 0.4207, 0.7665, 0.1514], ["O", "2i", 0.4239, 0.274, -0.0037], ["O", "2i", 0.4822, 0.3324, 0.518]], "relaxed_in": "r²SCAN+rVV10", "before_relaxation": {"source": "a measured one from the Crystallography Open Database", "space_group": "P-1", "cell": {"a": 9.222, "b": 9.347, "c": 12.697, "alpha": 73.3, "beta": 87.57, "gamma": 62.87}, "sites": [["Co", "2i", 0.0873, 0.0215, 0.2644], ["Co", "2i", 0.3253, 0.0321, 0.3367], ["H", "2i", 0.0362, 0.3867, 0.0777], ["H", "2i", 0.1023, 0.3222, 0.6744], ["H", "2i", 0.1871, 0.3944, 0.1245], ["H", "2i", 0.2318, 0.3741, 0.7029], ["H", "2i", 0.246, 0.1974, 0.7681], ["H", "2i", 0.2992, 0.9926, 0.0391], ["H", "2i", 0.3601, 0.5708, 0.9001], ["H", "2i", 0.3736, 0.5399, 0.7843], ["H", "2i", 0.4586, 0.9772, 0.0925], ["H", "2i", 0.4738, 0.4776, 0.1528], ["C", "2i", 0.0487, 0.9284, 0.8519], ["C", "2i", 0.0624, 0.8758, 0.6489], ["C", "2i", 0.0684, 0.3874, 0.8152], ["C", "2i", 0.1025, 0.3601, 0.1446], ["C", "2i", 0.154, 0.7956, 0.3206], ["C", "2i", 0.1712, 0.3138, 0.7329], ["C", "2i", 0.1768, 0.1783, 0.2027], ["C", "2i", 0.2295, 0.1461, 0.4348], ["C", "2i", 0.2737, 0.0279, 0.1898], ["C", "2i", 0.3685, 0.9503, 0.1076], ["C", "2i", 0.4308, 0.5053, 0.8557], ["C", "2i", 0.4405, 0.814, 0.4181], ["C", "2i", 0.4817, 0.3224, 0.911], ["C", "2i", 0.4883, 0.0841, 0.3079], ["O", "2i", 0.0022, 0.4465, 0.2185], ["O", "2i", 0.0507, 0.3087, 0.9022], ["O", "2i", 0.1332, 0.8904, 0.9276], ["O", "2i", 0.1533, 0.8065, 0.597], ["O", "2i", 0.1666, 0.2229, 0.4926], ["O", "2i", 0.1989, 0.6567, 0.3522], ["O", "2i", 0.409, 0.8806, 0.7159], ["O", "2i", 0.4304, 0.7699, 0.1525], ["O", "2i", 0.4519, 0.2638, 0], ["O", "2i", 0.4872, 0.3231, 0.5327]]}}, "measured": ["Measured at 298 K: a = 9.222 Å, b = 9.347 Å, c = 12.697 Å, α = 73.30°, β = 87.57° and γ = 62.87° (Soleilhavoup et al., Organometallics, 2002; COD 4076628). The relaxed volume is 10.0% smaller. In the measured cell, the relaxed fractional coordinates put every atom but H within 0.24 Å of its measured place, and every H within 0.81 Å. A measured place of H is often rough, above all where it was found with X-rays, which hardly see H and put it too near the atom that it is bonded to. One C atom's nearest O in the measured crystal lies at 1.11 Å, and in the relaxed one those two lie 1.14 Å apart. Either the calculation or the measurement may be at fault, since published coordinates are often much less sure than the cell."], "notes_on_the_results": {"notes": ["DFT reaches this structure both by itself and after a learned potential has taken the relaxation's first steps. No distortion of lower symmetry was looked for, except any that an order of spins or orbitals brings, so the crystal may be unstable against one.", "Its volume ends 10% smaller than in the measured structure from which it began. The calculation leaves out thermal and zero-point expansion.", "The strongest bonds, judged by their lengths, form separate Co₂H₁₀C₁₄O₁₀ groups, and the shortest contact between those is H–H at 2.07 Å. Between atoms other than H it is C–O at 3.03 Å.", "The formation energy is relative to ferromagnetic fcc Co (lower in r²SCAN+rVV10 than its usual form), H₂ molecules, graphite and O₂ molecules.", "No moments survive from a start with parallel spins.", "The band gap is direct, at a point near k = (0.4, 0, 0.33). The conduction bands are as low at a point near k = (0.42, 0.6, 0.33), to within 0.01 eV. Here k is in the reciprocal axes of the conventional cell."]}, "run_times": {"relaxation_and_ground_state": ["The learned potential PET-OMat, first guess at the structure, which DFT may not use (72 atoms): 43 s on 4 vCPUs (Intel Xeon).", "r²SCAN+rVV10 single point, 4 runs (72 atoms, 12 k-points, spin-polarised): 24 to 39 s each on 16 vCPUs (Intel Xeon), summing to 1.9 min.", "r²SCAN+rVV10 relaxation, 5 runs (72 atoms): from 9 s (12 k-points, 2 steps) to 86 s (12 k-points, 18 steps) on 16 vCPUs (Intel Xeon), summing to 3.4 min.", "r²SCAN+rVV10 single point with band energies, 2 runs (72 atoms, 18 k-points): 39 s (bands at 31 k-points) and 53 s (bands at 66 k-points) on 16 vCPUs (Intel Xeon).", "Together these used 1.9 vCPU-hours."]}}